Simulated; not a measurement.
{"series": "Responses to fields and strains: AlN with 8 X on cation sites, in a cell of 48 formula units, with the dopants in quasi-random arrangement 3, stress-free", "what_changes": "the element X", "about": "These values are gathered from the members' own records, and the series may have further members that aren't given here. A pair of members is compared in the methods that have both. The methods disagree on it if two put it in opposite orders, each by more than any stated margin, and it's otherwise too close to tell if one is within that margin. Signs are counted likewise. A percentage is null where the mean size is within the margin. Agreement between methods doesn't show that they're right.", "quantities": [{"quantity": "the wurtzite phase's static permittivity along c", "methods_and_checks": ["DFT, for one domain at 0 K, from structures that the learned potential PET-MAD proposed. Each functional has its own relaxations. Against measurements, the static permittivity of stress-free cells in r²SCAN+rVV10 had errors of −35 to +15% (9 values) in AlN and its alloys."], "members": [{"member": "Sc", "r²SCAN+rVV10": 10.69, "r²SCAN": 10.72, "PBEsol": 11.43, "LDA": 11.17, "HSE06": 10.63}, {"member": "B", "r²SCAN+rVV10": 9.79, "r²SCAN": 9.84, "PBEsol": 10.33, "LDA": 10.03, "HSE06": 9.65}, {"member": "Y", "r²SCAN+rVV10": 11.08, "r²SCAN": 11.11, "PBEsol": 11.83, "LDA": 11.56, "HSE06": 11.04}, {"member": "La", "r²SCAN+rVV10": 13.01, "r²SCAN": 13.09, "PBEsol": 13.93, "LDA": 13.63, "HSE06": 12.79}, {"member": "In", "r²SCAN+rVV10": 9.76, "r²SCAN": 9.8, "PBEsol": 10.43, "LDA": 10.11, "HSE06": 9.67}], "agreement": {"margin": 0.05, "all methods": {"on_each_member's_sign": {"agree": 5, "disagree": 0}, "on_each_pair's_order": {"agree": 9, "disagree": 0, "too_close_to_tell": 1}}, "r²SCAN against r²SCAN+rVV10": {"on_each_member's_sign": {"agree": 5, "disagree": 0}, "on_each_pair's_order": {"agree": 9, "disagree": 0, "too_close_to_tell": 1}, "mean_difference": 0.046, "mean_absolute_difference_as_percent_of_the_mean_size": 0.4, "mean_absolute_difference_in_changes_between_members_as_percent_of_their_mean_size": 1.5}, "PBEsol against r²SCAN+rVV10": {"on_each_member's_sign": {"agree": 5, "disagree": 0}, "on_each_pair's_order": {"agree": 9, "disagree": 0, "too_close_to_tell": 1}, "mean_difference": 0.724, "mean_absolute_difference_as_percent_of_the_mean_size": 6.7, "mean_absolute_difference_in_changes_between_members_as_percent_of_their_mean_size": 10.8}, "LDA against r²SCAN+rVV10": {"on_each_member's_sign": {"agree": 5, "disagree": 0}, "on_each_pair's_order": {"agree": 9, "disagree": 0, "too_close_to_tell": 1}, "mean_difference": 0.434, "mean_absolute_difference_as_percent_of_the_mean_size": 4.0, "mean_absolute_difference_in_changes_between_members_as_percent_of_their_mean_size": 11.4}, "HSE06 against r²SCAN+rVV10": {"on_each_member's_sign": {"agree": 5, "disagree": 0}, "on_each_pair's_order": {"agree": 9, "disagree": 0, "too_close_to_tell": 1}, "mean_difference": -0.11, "mean_absolute_difference_as_percent_of_the_mean_size": 1.0, "mean_absolute_difference_in_changes_between_members_as_percent_of_their_mean_size": 5.6}}}, {"quantity": "the wurtzite phase's e33, in C/m²", "methods_and_checks": ["DFT, for one domain at 0 K, from structures that the learned potential PET-MAD proposed. Each functional has its own relaxations. Against measurements, the constants e of stress-free cells in r²SCAN+rVV10 had errors of −13 to +24% (14 values) in AlN and its alloys."], "members": [{"member": "Sc", "r²SCAN+rVV10": 1.93, "r²SCAN": 1.86, "PBEsol": 2.01, "LDA": 2.1, "HSE06": 1.95}, {"member": "B", "r²SCAN+rVV10": 1.43, "r²SCAN": 1.38, "PBEsol": 1.56, "LDA": 1.62, "HSE06": 1.49}, {"member": "Y", "r²SCAN+rVV10": 1.83, "r²SCAN": 1.78, "PBEsol": 1.93, "LDA": 2.0, "HSE06": 1.86}, {"member": "La", "r²SCAN+rVV10": 1.38, "r²SCAN": 1.34, "PBEsol": 1.49, "LDA": 1.54, "HSE06": 1.39}, {"member": "In", "r²SCAN+rVV10": 1.39, "r²SCAN": 1.34, "PBEsol": 1.42, "LDA": 1.48, "HSE06": 1.39}], "agreement": {"margin": 0.015, "all methods": {"on_each_member's_sign": {"agree": 5, "disagree": 0}, "on_each_pair's_order": {"agree": 9, "disagree": 0, "too_close_to_tell": 1}}, "r²SCAN against r²SCAN+rVV10": {"on_each_member's_sign": {"agree": 5, "disagree": 0}, "on_each_pair's_order": {"agree": 9, "disagree": 0, "too_close_to_tell": 1}, "mean_difference": -0.052, "mean_absolute_difference_as_percent_of_the_mean_size": 3.3, "mean_absolute_difference_in_changes_between_members_as_percent_of_their_mean_size": 3.9}, "PBEsol against r²SCAN+rVV10": {"on_each_member's_sign": {"agree": 5, "disagree": 0}, "on_each_pair's_order": {"agree": 9, "disagree": 0, "too_close_to_tell": 1}, "mean_difference": 0.09, "mean_absolute_difference_as_percent_of_the_mean_size": 5.7, "mean_absolute_difference_in_changes_between_members_as_percent_of_their_mean_size": 14.9}, "LDA against r²SCAN+rVV10": {"on_each_member's_sign": {"agree": 5, "disagree": 0}, "on_each_pair's_order": {"agree": 9, "disagree": 0, "too_close_to_tell": 1}, "mean_difference": 0.156, "mean_absolute_difference_as_percent_of_the_mean_size": 9.8, "mean_absolute_difference_in_changes_between_members_as_percent_of_their_mean_size": 13.6}, "HSE06 against r²SCAN+rVV10": {"on_each_member's_sign": {"agree": 5, "disagree": 0}, "on_each_pair's_order": {"agree": 9, "disagree": 0, "too_close_to_tell": 1}, "mean_difference": 0.024, "mean_absolute_difference_as_percent_of_the_mean_size": 1.5, "mean_absolute_difference_in_changes_between_members_as_percent_of_their_mean_size": 9.1}}}, {"quantity": "the wurtzite phase's d33 with its plane clamped, in pm/V", "methods_and_checks": ["DFT, for one domain at 0 K, from structures that the learned potential PET-MAD proposed. Each functional has its own relaxations. Against measurements, the constants d of stress-free cells in r²SCAN+rVV10 had errors of −22 to +28% (9 values) in AlN and its alloys."], "members": [{"member": "Sc", "r²SCAN+rVV10": 6.67, "r²SCAN": 6.42, "PBEsol": 7.59, "LDA": 7.68, "HSE06": 6.79}, {"member": "B", "r²SCAN+rVV10": 3.49, "r²SCAN": 3.39, "PBEsol": 4.08, "LDA": 4.06, "HSE06": 3.64}, {"member": "Y", "r²SCAN+rVV10": 6.4, "r²SCAN": 6.23, "PBEsol": 7.36, "LDA": 7.29, "HSE06": 6.6}, {"member": "La", "r²SCAN+rVV10": 4.59, "r²SCAN": 4.5, "PBEsol": 5.33, "LDA": 5.23, "HSE06": 4.68}, {"member": "In", "r²SCAN+rVV10": 3.89, "r²SCAN": 3.77, "PBEsol": 4.25, "LDA": 4.2, "HSE06": 3.89}], "agreement": {"margin": 0.05, "all methods": {"on_each_member's_sign": {"agree": 5, "disagree": 0}, "on_each_pair's_order": {"agree": 10, "disagree": 0}}, "r²SCAN against r²SCAN+rVV10": {"on_each_member's_sign": {"agree": 5, "disagree": 0}, "on_each_pair's_order": {"agree": 10, "disagree": 0}, "mean_difference": -0.146, "mean_absolute_difference_as_percent_of_the_mean_size": 2.9, "mean_absolute_difference_in_changes_between_members_as_percent_of_their_mean_size": 4.4}, "PBEsol against r²SCAN+rVV10": {"on_each_member's_sign": {"agree": 5, "disagree": 0}, "on_each_pair's_order": {"agree": 10, "disagree": 0}, "mean_difference": 0.714, "mean_absolute_difference_as_percent_of_the_mean_size": 14.3, "mean_absolute_difference_in_changes_between_members_as_percent_of_their_mean_size": 17.2}, "LDA against r²SCAN+rVV10": {"on_each_member's_sign": {"agree": 5, "disagree": 0}, "on_each_pair's_order": {"agree": 10, "disagree": 0}, "mean_difference": 0.684, "mean_absolute_difference_as_percent_of_the_mean_size": 13.7, "mean_absolute_difference_in_changes_between_members_as_percent_of_their_mean_size": 19.4}, "HSE06 against r²SCAN+rVV10": {"on_each_member's_sign": {"agree": 5, "disagree": 0}, "on_each_pair's_order": {"agree": 10, "disagree": 0}, "mean_difference": 0.112, "mean_absolute_difference_as_percent_of_the_mean_size": 2.2, "mean_absolute_difference_in_changes_between_members_as_percent_of_their_mean_size": 5.2}}}, {"quantity": "the wurtzite phase's thickness coupling kt², in %", "methods_and_checks": ["DFT, for one domain at 0 K, from structures that the learned potential PET-MAD proposed. Each functional has its own relaxations. Against measurements, the coupling of stress-free cells in r²SCAN+rVV10 had errors of −4 to +94% (7 values) in AlN and its alloys."], "members": [{"member": "Sc", "r²SCAN+rVV10": 12.0, "r²SCAN": 11.2, "PBEsol": 13.1, "LDA": 14.0, "HSE06": 12.3}, {"member": "B", "r²SCAN+rVV10": 5.4, "r²SCAN": 5.1, "PBEsol": 6.5, "LDA": 6.9, "HSE06": 5.9}, {"member": "Y", "r²SCAN+rVV10": 10.7, "r²SCAN": 10.1, "PBEsol": 11.9, "LDA": 12.5, "HSE06": 11.2}, {"member": "La", "r²SCAN+rVV10": 5.2, "r²SCAN": 4.9, "PBEsol": 6.0, "LDA": 6.2, "HSE06": 5.4}, {"member": "In", "r²SCAN+rVV10": 5.9, "r²SCAN": 5.5, "PBEsol": 6.2, "LDA": 6.5, "HSE06": 5.9}], "agreement": {"margin": 0.15, "all methods": {"on_each_member's_sign": {"agree": 5, "disagree": 0}, "on_each_pair's_order": {"agree": 9, "disagree": 1}}, "r²SCAN against r²SCAN+rVV10": {"on_each_member's_sign": {"agree": 5, "disagree": 0}, "on_each_pair's_order": {"agree": 10, "disagree": 0}, "mean_difference": -0.48, "mean_absolute_difference_as_percent_of_the_mean_size": 6.1, "mean_absolute_difference_in_changes_between_members_as_percent_of_their_mean_size": 6.9}, "PBEsol against r²SCAN+rVV10": {"on_each_member's_sign": {"agree": 5, "disagree": 0}, "on_each_pair's_order": {"agree": 9, "disagree": 1}, "mean_difference": 0.9, "mean_absolute_difference_as_percent_of_the_mean_size": 11.5, "mean_absolute_difference_in_changes_between_members_as_percent_of_their_mean_size": 11.1}, "LDA against r²SCAN+rVV10": {"on_each_member's_sign": {"agree": 5, "disagree": 0}, "on_each_pair's_order": {"agree": 9, "disagree": 1}, "mean_difference": 1.38, "mean_absolute_difference_as_percent_of_the_mean_size": 17.6, "mean_absolute_difference_in_changes_between_members_as_percent_of_their_mean_size": 19.0}, "HSE06 against r²SCAN+rVV10": {"on_each_member's_sign": {"agree": 5, "disagree": 0}, "on_each_pair's_order": {"agree": 9, "disagree": 0, "too_close_to_tell": 1}, "mean_difference": 0.3, "mean_absolute_difference_as_percent_of_the_mean_size": 3.8, "mean_absolute_difference_in_changes_between_members_as_percent_of_their_mean_size": 6.9}}}, {"quantity": "the wurtzite phase's C33, in GPa", "methods_and_checks": ["DFT, for one domain at 0 K, from structures that the learned potential PET-MAD proposed. Each functional has its own relaxations. Against measurements, the stiffness of stress-free cells in r²SCAN+rVV10 had errors of −16 to +14% (19 values) in AlN and its alloys."], "members": [{"member": "Sc", "r²SCAN+rVV10": 289.0, "r²SCAN": 290.0, "PBEsol": 264.0, "LDA": 273.0, "HSE06": 287.0}, {"member": "B", "r²SCAN+rVV10": 409.0, "r²SCAN": 407.0, "PBEsol": 381.0, "LDA": 399.0, "HSE06": 408.0}, {"member": "Y", "r²SCAN+rVV10": 286.0, "r²SCAN": 285.0, "PBEsol": 262.0, "LDA": 274.0, "HSE06": 282.0}, {"member": "La", "r²SCAN+rVV10": 300.0, "r²SCAN": 297.0, "PBEsol": 279.0, "LDA": 294.0, "HSE06": 297.0}, {"member": "In", "r²SCAN+rVV10": 358.0, "r²SCAN": 357.0, "PBEsol": 335.0, "LDA": 352.0, "HSE06": 358.0}], "agreement": {"margin": 1.5, "all methods": {"on_each_member's_sign": {"agree": 5, "disagree": 0}, "on_each_pair's_order": {"agree": 9, "disagree": 0, "too_close_to_tell": 1}}, "r²SCAN against r²SCAN+rVV10": {"on_each_member's_sign": {"agree": 5, "disagree": 0}, "on_each_pair's_order": {"agree": 10, "disagree": 0}, "mean_difference": -1.2, "mean_absolute_difference_as_percent_of_the_mean_size": 0.5, "mean_absolute_difference_in_changes_between_members_as_percent_of_their_mean_size": 2.9}, "PBEsol against r²SCAN+rVV10": {"on_each_member's_sign": {"agree": 5, "disagree": 0}, "on_each_pair's_order": {"agree": 10, "disagree": 0}, "mean_difference": -24.2, "mean_absolute_difference_as_percent_of_the_mean_size": 7.4, "mean_absolute_difference_in_changes_between_members_as_percent_of_their_mean_size": 5.1}, "LDA against r²SCAN+rVV10": {"on_each_member's_sign": {"agree": 5, "disagree": 0}, "on_each_pair's_order": {"agree": 9, "disagree": 0, "too_close_to_tell": 1}, "mean_difference": -10.0, "mean_absolute_difference_as_percent_of_the_mean_size": 3.0, "mean_absolute_difference_in_changes_between_members_as_percent_of_their_mean_size": 8.3}, "HSE06 against r²SCAN+rVV10": {"on_each_member's_sign": {"agree": 5, "disagree": 0}, "on_each_pair's_order": {"agree": 10, "disagree": 0}, "mean_difference": -2.0, "mean_absolute_difference_as_percent_of_the_mean_size": 0.6, "mean_absolute_difference_in_changes_between_members_as_percent_of_their_mean_size": 3.2}}}]}